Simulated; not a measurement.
{"formula": "Sr2LuNbO6", "space_group": "P2_1/c", "property": "large polarons", "method": {"name": "r²SCAN, by Fröhlich's model and Feynman's solution of it, from the band masses, the Born charges and the vibrations at Γ", "program": "dft", "known_error": "In our tests on six simple semiconductors and halides, the electrons' coupling lay within 20% of the value that follows from measurements in five (listed by Devreese, arXiv:cond-mat/0004497) and was half of it in CuCl (whose measured phonon we took from memory), and holes, edges of d or f bands and compounds of Pb, Bi or Po weren't tested."}, "notes": ["r²SCAN puts lutetium's filled 4f level too high, which may make the holes too heavy. In our tests on 66 wide-gap oxides of Lu, their conductivity mass in r²SCAN was typically 1.5 times that on HSE06's bands, and in 20 it was over twice that.", "Masses are in electron masses, at the polar phonons' energy from each band edge, and α is the Fröhlich coupling. The model leaves out short-range forces, which can trap a carrier whatever its α.", "Here k is in the reciprocal vectors of the cell that is given.", "The remaining notes are on the crystal's structure and ground state.", "In a wide-gap oxide of Ti, V, Nb, Ta, Mo or W, the gap in r²SCAN is typically 0 to 15% below the measured edge of absorption, by our tests."], "caution": "The crystal's structure or ground state is in some doubt; see the notes after the results.", "values": {"electron_frohlich_coupling": 2.77, "electron_polaron_binding_meV": 203, "electron_polaron_mass_m_e": 1.9, "hole_frohlich_coupling": null, "hole_polaron_binding_meV": null, "hole_polaron_mass_m_e": null, "mean_longitudinal_polar_phonon_meV": 71}, "structure": {"cell": {"a": 5.774, "b": 5.826, "c": 10.004, "beta": 125.1}, "sites": [["Sr", "4e", 0.2569, 0.0327, 0.7498], ["Lu", "2a", 0, 0, 0], ["Nb", "2d", 0.5, 0, 0.5], ["O", "4e", 0.1878, 0.0193, 0.2625], ["O", "4e", 0.2648, 0.7023, 0.0383], ["O", "4e", 0.3402, 0.2255, 0.0407]], "relaxed_in": "r²SCAN", "starting_structure": "a calculated one from the Materials Project"}, "ground_state": {"method": "r²SCAN", "program": "dft", "energy_above_hull_meV_per_atom": 0, "magnetic_order": "none"}, "notes_on_the_results": {"notes": ["ε∞ is 4.33 and ε₀ is 31.5, and 1/ε∞ − 1/ε₀, as a mean over directions, is 0.199. The longitudinal polar modes that screen most lie between 39 and 88 meV.", "Electrons, at Γ: the conductivity mass is 1.1, and α uses ⟨√m⟩² = 0.96. Summed over the polar modes, α is 2.77, and with a mean phonon of 71 meV the length √(ħ/2mω) is 7.5 Å. The polaron is bound by 203 meV, and its mass is 1.9. Another valley at the zone-boundary point k = (0.5, 0.5, −0.5), 0.12 eV further from the gap, is left out.", "Holes, at Γ: the conductivity mass is 3.0, and α uses ⟨√m⟩² = 2.9, over 2 bands. Summed over the polar modes, α is 4.80, and with a mean phonon of 71 meV the length √(ħ/2mω) is 4.3 Å. The polaron is bound by 363 meV, and its mass is 11. The bands' mixing, which is left out, would make the polaron heavier. By direction and band, the masses run from about 1.0 to 11 or more, so one mass stands for them only roughly. So heavy a carrier, with so short a length, may really be a small polaron, which this model doesn't describe. Many carriers would lie further from the edge than the band was followed, so the conductivity mass and the polaron's mass are rough. None of these numbers for the holes counts as a value, since in some directions their band turns back short of the energy at which its mass is fitted, so that the fitted masses jump from one direction to the next.", "Each band within 0.12 eV of an edge is calculated out to 0.4 Å⁻¹ from it, and interpolated smoothly between the calculated directions. The conductivity mass is from the carriers' mean squared speed in those bands, by Boltzmann's weights. Their kT is set to two fifths of the phonons' energy, so that a parabolic band's current would be carried at that energy.", "For the coupling and the range of masses, a band is taken as a parabola in each direction, which understates α and the polaron's mass where it flattens further out. Where it doesn't reach the phonons' energy, the parabola is fitted where it comes nearest to that, and is rough. In the coupling, a split-off band counts by its Boltzmann factor at 300 K, or is left out if it's over 0.04 eV away and flat in some direction. A polaron's mass is the conductivity mass times the factor that Feynman's whole solution gives for the ellipsoid that best fits its band.", "The remaining notes are on the crystal's structure and ground state.", "Learned potentials relaxed some other structures of this formula and put them higher, and DFT didn't calculate them, so one may still be lower."]}, "run_times": {"this_property": ["r²SCAN DFPT Γ-point phonons, permittivity and Born charges with their ground state (20 atoms, 36 k-points, further k-points of its own for the field's response): 48 s on 16 vCPUs (AMD EPYC).", "r²SCAN single point with band energies (20 atoms, 36 k-points, bands at 105 k-points): 20 s on 16 vCPUs (AMD EPYC).", "r²SCAN single point with band energies, 3 runs (20 atoms, 36 k-points): from 13 s (bands at 5 k-points) to 21 s (bands at 20 k-points) on 4 vCPUs (AMD EPYC), summing to 54 s.", "Together these used 22 vCPU-minutes."]}}